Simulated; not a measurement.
{"formula": "Cu3FeS4", "space_group": "P-43m", "property": "Bader charges", "method": {"name": "r²SCAN, with Bader's analysis of the density", "program": "our DFT code", "known_error": "In our tests on over 100 crystals, our DFT code's and VASP's mean charges of an element differed by 0.01 e in the median, and by about 0.3 e at most, in perchlorates, where our DFT code's match a calculation with all the electrons."}, "notes": ["A Bader charge is not an oxidation state: in a salt it's usually smaller, and in an alloy it also counts how the atoms share the space.", "Our own script averages the atoms' charges, and gives any maximum of the density on a bond between two like atoms of a non-metal or metalloid to those atoms.", "Electrons between the atoms, as in an electride, count as an atom's unless the density has a maximum there.", "The remaining notes are on the crystal's structure and ground state.", "Without a U, r²SCAN can turn an insulating sulfide or selenide with moments into a metal, as r²SCAN did GaV₄S₈ in our tests, though most such metals had no gap in HSE06 either.", "r²SCAN can give a metal moments that are too large, or that the real one lacks, and can choose the wrong order."], "caution": "The crystal's structure or ground state is in some doubt; see the notes after the results.", "values": {"mean_charges_e": {"Cu": 0.6, "Fe": 1.0, "S": -0.7}, "mean_basin_volumes_Å3": {"Cu": 12.9, "Fe": 10.1, "S": 25.6}}, "structure": {"cell": {"a": 5.327}, "sites": [["Cu", "3c", 0, 0.5, 0.5], ["Fe", "1b", 0.5, 0.5, 0.5], ["S", "4e", 0.2588, 0.2588, 0.2588]], "relaxed_in": "r²SCAN", "starting_structure": "a calculated one from the Alexandria database"}, "ground_state": {"method": "r²SCAN", "program": "our DFT code", "energy_above_hull_meV_per_atom": 49, "magnetic_order": "ferromagnetic"}, "notes_on_the_results": {"notes": ["The remaining notes are on the crystal's structure and ground state.", "Another structure of this formula, one from the Materials Project in space group I-42m, lies 44 meV per atom below the crystal.", "The Fe ions lie on a symmetry axis and, by a rough count from the net moment, may have their d level partly filled. Uniform strains that split it led to no clearly lower state, but no run started from a Jahn–Teller distortion that alternates from ion to ion. So r²SCAN could have missed a gap that needs such a distortion, or an order of the orbitals or charges."]}, "run_times": {"this_property": ["Our DFT code, r²SCAN single point with Bader charges (8 atoms, 686 k-points, spin-polarised): 87 s on 4 vCPUs (AMD EPYC)."]}}